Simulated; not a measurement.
{"formula": "K3Na(SO4)2", "space_group": "P-3m1", "property": "band gap under pressure", "method": {"name": "r²SCAN, from cells of slightly less and more volume with the shape and atoms relaxed, at 0 K", "program": "dft", "known_error": "In our tests of r²SCAN on nine mostly stiff crystals without moments, the gap's dE/d ln V was on average 1.0 eV from the measured one and its dE/dP 7 meV per GPa, though a soft crystal's error per GPa can be many times that."}, "notes": ["The remaining notes are on the crystal's structure and ground state.", "The gap in r²SCAN is typically 20 to 30% too narrow, by our tests."], "structure": {"cell": {"a": 5.661, "c": 7.289}, "sites": [["K", "1a", 0, 0, 0], ["K", "2d", "1/3", "2/3", 0.3257], ["Na", "1b", 0, 0, 0.5], ["S", "2d", "1/3", "2/3", 0.7682], ["O", "2d", "1/3", "2/3", 0.9689], ["O", "6i", 0.191, 0.809, 0.6961]], "relaxed_in": "r²SCAN", "starting_structure": "a measured one from the Crystallography Open Database"}, "values": {"gap_slope_with_pressure_meV_per_GPa": 165, "gap_slope_with_log_volume_eV": -6.32, "least_direct_gap_slope_with_log_volume_eV": -5.92, "hydrostatic_bulk_modulus_GPa": 38.2}, "ground_state": {"method": "r²SCAN", "program": "dft", "energy_above_hull_meV_per_atom": 0, "band_gap_eV": 6.37, "magnetic_order": "none"}, "notes_on_the_results": {"notes": ["With 2% less and more volume (steps of 0.02 in ln V), and the shape and atoms relaxed, the pressure changes by +0.81 and −0.72 GPa, which is a bulk modulus of 38.2 GPa. Each 1% of volume changes a by 0.33% and c by 0.35%.", "The r²SCAN gap changes by +127 meV when squeezed and by −126 meV when stretched, so dE/d ln V is −6.32 eV and dE/dP is 165.3 meV per GPa.", "The least direct gap changes by +119 meV when squeezed and by −118 meV when stretched, so its dE/d ln V is −5.92 eV and its dE/dP is 154.8 meV per GPa."]}, "run_times": {"this_property": ["r²SCAN relaxation in a fixed cell, 5 runs (14 atoms, 240 k-points): from 5 s (1 step) to 12 s (5 steps) on 16 vCPUs (AMD EPYC), summing to 43 s.", "r²SCAN single point with band energies, 3 runs (14 atoms, bands at 36 k-points): from 13 s (48 k-points) to 15 s (4×4×4 k-mesh) on 4 vCPUs (AMD EPYC), summing to 42 s.", "Together these used 14 vCPU-minutes."]}}